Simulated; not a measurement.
{"formula": "KCoZrS3", "space_group": "Cmcm", "property": "band gap", "method": {"name": "HSE06, without phonons or spin–orbit coupling", "program": "dft", "known_error": "In our tests on 44 magnetic insulators of 3d metals, HSE06 missed the measured gap, mostly an edge of absorption, by 0.7 eV on average, and was usually too wide."}, "notes": ["Whether the gap is direct is judged in the zone of the magnetic cell, which is twice as large as the crystal's primitive cell and folds its bands.", "HSE06 can open a false gap in a magnetic chalcogenide, pnictide or intermetallic compound of V, Cr, Fe, Co or Ni that is really a metal, or make a real gap far too wide: in one of our tests three times the measured one.", "The remaining notes are on the crystal's structure and ground state.", "r²SCAN's large moments can open a gap in a chalcogenide or pnictide of Fe, Co or Ni that is really a metal, as FeSe is, though a real gap may also be over twice as wide.", "r²SCAN can choose the wrong magnetic order, or give one to a crystal that really has none."], "structure": {"cell": {"a": 3.706, "b": 14.207, "c": 9.812}, "sites": [["K", "4c", 0, 0.2623, 0.25], ["Co", "4c", 0, 0.5409, 0.25], ["Zr", "4a", 0, 0, 0], ["S", "4c", 0, 0.9408, 0.25], ["S", "8f", 0, 0.3775, 0.5534]], "relaxed_in": "r²SCAN", "starting_structure": "a calculated one from the Alexandria database"}, "values": {"band_gap_eV": 1.04, "gap_type": "direct", "least_direct_gap_eV": 1.04}, "ground_state": {"method": "r²SCAN", "program": "dft", "energy_above_hull_meV_per_atom": 0, "band_gap_eV": 0.5, "magnetic_order": "antiferromagnetic"}, "run_times": {"this_property": ["HSE06 single point with band energies (24 atoms, 20 k-points, bands at 8 k-points, spin-polarised): 3.3 min on 16 vCPUs (Intel Xeon)."]}}